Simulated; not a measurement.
{"formula": "La2YB10O19", "space_group": "C2", "property": "surface energy and work function", "of": {"face": "(1 1 0)", "terminations": ["O, with BO at 0.23 Å beneath it as cut", "B, with 3 O at 0.18 Å beneath it as cut"]}, "method": {"name": "r²SCAN on a slab", "program": "dft", "known_error": "In our r²SCAN tests on four faces of Fe and Ni, work functions were 0.25 to 1.0 eV too low, and Fe's mean surface energy matched measurement; other magnets' are untested."}, "notes": ["The cut parts groups that share a corner in the crystal, and leaves the bridging O on only one of them. Such a face may bond again in a way that wasn't found, and lie much lower.", "The slab was started in the crystal's magnetic order, and no other was tried at the face.", "The surface stress is rough: in our test on one face of a metal, it went from 0.8 to 1.9 N/m with the mesh and the thickness.", "The cut breaks 6.8 B–O (1.36 to 1.49 Å), 3.4 La–O (2.60 to 2.70 Å) and 1.7 Y–O (2.45 Å) bonds per nm², for the two new faces together.", "The slab's two sides differ, so its energy and stress are their means, and any pair of numbers is in the order of the terminations.", "The slab is bare and stoichiometric. A learned potential (PET-OMat) chose its cut and starting positions, from which r²SCAN relaxed it, with its middle held. A reconstruction may have been missed, and no other thickness was tried.", "The remaining notes are on the crystal's structure and ground state.", "Without a U, r²SCAN can turn an insulating oxide or halide with moments into a metal.", "r²SCAN can give a metal moments that are too large, or that the real one lacks, and can choose the wrong order."], "caution": "Some of these results are doubtful; see the notes after them.", "structure": {"cell": {"a": 11.077, "b": 6.58, "c": 9.152, "beta": 91.1}, "sites": [["La", "4c", 0.1613, 0, 0.6399], ["Y", "2a", 0, 0.178, 0], ["B", "4c", 0.0407, 0.679, 0.3337], ["B", "4c", 0.068, 0.3107, 0.3753], ["B", "4c", 0.1121, 0.4412, 0.7715], ["B", "4c", 0.1768, 0.9937, 0.2934], ["B", "4c", 0.2376, 0.9883, 0.0284], ["O", "2b", 0, 0.2393, 0.5], ["O", "4c", 0.013, 0.2916, 0.7556], ["O", "4c", 0.0737, 0.8781, 0.3601], ["O", "4c", 0.0698, 0.6467, 0.7281], ["O", "4c", 0.1104, 0.5244, 0.3865], ["O", "4c", 0.1537, 0.0229, 0.1377], ["O", "4c", 0.1453, 0.4393, 0.9295], ["O", "4c", 0.1787, 0.1905, 0.3683], ["O", "4c", 0.1955, 0.014, 0.8921], ["O", "4c", 0.2133, 0.3803, 0.6823]], "relaxed_in": "r²SCAN", "starting_structure": "a guess, made by putting other elements into another crystal's structure, and relaxing or resizing it with learned potentials", "slab": {"atoms": 64, "thickness_A": 11.3, "surface_cell": {"a": 6.44, "b": 9.15, "gamma": 90.9}}}, "values": {"mean_surface_energy_J_per_m2": 0.81, "work_function_eV": [2.56, 3.07], "mean_tensile_surface_stress_averaged_over_directions_N_per_m": 0.4, "outer_atoms_move_out_from_slab_middle_A": [{"O": -0.12}, {"B": -0.3}]}, "ground_state": {"method": "r²SCAN", "program": "dft", "energy_above_hull_meV_per_atom": 66, "magnetic_order": "ferromagnetic", "kind_of_order_is_decided_in_this_method": false}, "notes_on_the_results": {"notes": ["Relaxing forms new B–O bonds of 1.43 Å in place of severed ones.", "It moves O atoms by up to 1.8 Å, so the values are of a face that has rearranged, and may no longer end as it was cut.", "The slab has a gap of 0.14 eV, at whose middle the Fermi level is taken.", "Another cut of this face gives 0.8 J/m², as the mean of its two sides.", "The remaining notes are on the crystal's structure and ground state.", "The magnetic order is undecided, since the lowest states are too close to rank with confidence.", "The ground state's Fermi level lies about 0.3 eV above a gap of about 5.8 eV, with 1 electron between them for every 32 atoms. A functional without exact exchange, or a high symmetry, can spread out a carrier that the real crystal traps."]}, "run_times": {"this_property": ["The learned potential PET-OMat, first guess at the structure, which DFT may not use (32 atoms): 25 s on 4 vCPUs (AMD EPYC).", "The learned potential PET-OMat, screening and relaxations of candidate slabs, 5 runs: from 2.3 min (at most 96 atoms, 1 face) to 12 min (at most 96 atoms, 11 faces) on 16 vCPUs (AMD EPYC), summing to 27 min.", "r²SCAN relaxation in a fixed cell, 5 runs (64 atoms, spin-polarised, cell with vacuum): from 4.8 min (24 k-points, 12 steps) to 9.6 min (36 k-points, 11 steps) on 16 vCPUs (AMD EPYC), summing to 35 min.", "r²SCAN single point, 7 runs (spin-polarised): from 2.5 min (32 atoms, 648 k-points) to 8.6 min (64 atoms, 54 k-points, cell with vacuum) on 16 vCPUs (AMD EPYC), summing to 34 min.", "r²SCAN single point with band energies (64 atoms, 54 k-points, bands at 17 k-points, spin-polarised, cell with vacuum): 7.0 min on 16 vCPUs (AMD EPYC).", "Together these used 27 vCPU-hours.", "These runs were for 4 cuts of its faces together."]}}